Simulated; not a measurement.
{"formula": "Cs3As", "space_group": "P6_3cm", "property": "the gap and the moments in a hybrid functional", "method": {"name": "a hybrid functional, starting from the crystal as relaxed in r²SCAN+rVV10", "program": "dft", "settings": {"hybrid": "PBE0"}, "run_in": "PBE0", "as_run": ["The DFT code calculated the crystal as relaxed in r²SCAN+rVV10, with no atom moved, in PBE0, which has 25% exact exchange at every range, with the rest of exchange and correlation from PBE."], "in_general": "Bands and any moments are made self-consistent in the hybrid from the ground state's magnetic order, with atoms held and without spin–orbit coupling. The less a crystal screens, the more exact exchange it needs. In our tests against 125 nonmagnetic solids' measured gaps, HSE06 was mostly nearer where PBE0 gave under 5 eV, which averaged 0.5 too wide. PBE0 was nearer above. Beyond 6.5 eV both fell short. The DFT code gives the levels and the moments, and our own scripts find the band edges among them."}, "notes": ["The DFT code calculated the crystal as relaxed in r²SCAN+rVV10, with no atom moved, in PBE0, which has 25% exact exchange at every range, with the rest of exchange and correlation from PBE."], "structure": {"cell": {"a": 10.652, "c": 11.097}, "sites": [["Cs", "2a", 0, 0, 0], ["Cs", "4b", "1/3", "2/3", 0.1554], ["Cs", "6c", 0.29, 0, 0.2556], ["Cs", "6c", 0.3705, 0, 0.926], ["As", "6c", 0.3271, 0, 0.5894]], "relaxed_in": "r²SCAN+rVV10", "starting_structure": "a measured one from the Crystallography Open Database"}, "values": {"band_gap_by_PBE0_in_eV": 1.27}, "notes_on_the_results": {"notes": ["Band gap (PBE0): 1.27 eV, indirect, from M to Γ. The least direct gap is 1.32 eV, at Γ. r²SCAN+rVV10's own gap is 0.39 eV, from a point near k = (0.25, 0, 0) to Γ, and its least direct gap is 0.40 eV. Here k is in the reciprocal axes of the conventional cell."]}, "run_times": {"this_calculation": ["PBE0 single point (24 atoms, 2×2×2 k-mesh): 15 s on 32 vCPUs (AMD EPYC).", "PBE0 single point with band energies (24 atoms, 2×2×2 k-mesh, bands at 4 k-points): 36 s on 32 vCPUs (AMD EPYC).", "Together these used 27 vCPU-minutes."]}}